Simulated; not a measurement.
{"formula": "V3AuN", "space_group": "Pm-3m", "property": "magnetocrystalline anisotropy and orbital moments", "method": {"name": "r²SCAN with spin–orbit coupling, in the projected form, by second variation, summed by tetrahedra, without the spins' canting", "program": "dft", "known_error": "On 20 ferromagnetic metals in our tests, given their measured structures and orders, it had the measured easy direction for 16 and the anisotropy constant within a factor of two for 10, but another order can reverse its sign. r²SCAN has no unique form for spins that can tilt. On 60 random magnets with small cells, in the DFT code but with smearing, older PAW data and coarser k-meshes, the spin–orbit part in its multicollinear form, which we trust less, differed from the projected form's by a median of 21%, and had the other sign for 6."}, "notes": ["In the calculated order, spins are opposed in half of the V–V pairs at 2.82 Å and in all at 3.99 Å. The real crystal's pattern can be another.", "With so heavy an element, second variation can be a third off a self-consistent result.", "The anisotropy is for 0 K, and includes the dipolar energy. We haven't tested the orbital moments against measurements.", "The remaining notes are on the crystal's structure and ground state.", "r²SCAN can give a metal moments that are too large, or that the real one lacks, and can choose the wrong order."], "caution": "The crystal's structure or ground state is in some doubt; see the notes after the results.", "structure": {"cell": {"a": 3.994}, "sites": [["V", "3c", 0, 0.5, 0.5], ["Au", "1a", 0, 0, 0], ["N", "1b", 0.5, 0.5, 0.5]], "relaxed_in": "r²SCAN", "starting_structure": "a calculated one from the Alexandria database"}, "values": {"anisotropy_constant_MJ_per_m3": 5.17, "anisotropy_energy_meV_per_magnetic_atom": 0.69, "easy_axis": "[111]", "direction_is_clear_of_the_k_point_error": true, "orbital_moments_μB": {"spins along [111]": {"V": -0.023}, "spins along [1 −1 0]": {"V": -0.017}}}, "ground_state": {"method": "r²SCAN", "program": "dft", "energy_above_hull_meV_per_atom": 0, "magnetic_order": "antiferromagnetic"}, "notes_on_the_results": {"notes": ["Spin–orbit coupling is added to the collinear state by second variation. In r²SCAN the spin moments within atomic spheres are V ±1.11 μB.", "The easy axis is [111]. Spins at right angles to it, along [1 −1 0], cost 0.69 meV per magnetic atom more, so K = 5.17 MJ/m³, to within about 0.15 from the k-points and how they are summed. The order has less symmetry than the crystal, and these directions are for one of its domains.", "In meV per magnetic atom, the energy along [1 −1 0] less that along [111] is made of +0.68 from spin–orbit coupling in second variation with smearing, +0.03 from removing the smearing and −0.03 from the dipolar fields between the atoms (without a sample's shape). Half the change in each element's spin–orbit energy is V +0.04, Au +0.61, N +0.00. That splits what two elements cause together equally between them, and would add up to the first part if second order were exact.", "Orbital moments are means over a site's atoms, projected on orthogonalised (Löwdin) atomic orbitals, in second variation, and positive where parallel to the atom's spin.", "The dipolar part is summed over the spin density of the run without spin–orbit coupling. It leaves out each atom's field on itself, taking an atom to be all the points that lie nearest to it.", "In its projected form, r²SCAN sees the spin density only along the direction that is being tested, so a tilt of the spins away from that direction has no exchange field. Symmetry lets the spins cant when they lie along some of these directions. The projected form leaves out the energy of that canting, which can exceed the whole anisotropy, and reverse its sign.", "The finest k-mesh has 2,744 points. The directions' energies are summed on it by tetrahedra, which have no smearing but converge more slowly with the k-mesh. The density, the spin and orbital moments and the elements' shares have a Gaussian smearing of 0.1 eV. The PAW data and the cutoff, of 561 eV, are the defaults of the DFT code.", "The remaining notes are on the crystal's structure and ground state.", "In its magnetic order, a distortion strains the crystal by up to 1.4%, which is averaged out in the structure that is given."]}, "run_times": {"this_property": ["r²SCAN single point (10 atoms, 7×7×7 k-mesh, spin-polarised): 19 s on 4 vCPUs (Intel Xeon).", "NumPy and SciPy, dipolar sum over the spin density: 6 s on 4 vCPUs (Intel Xeon).", "r²SCAN single point with force-theorem magnetic anisotropy, continued from the converged state (10 atoms, 7×7×7 k-mesh, 14×14×14 k-mesh for the non-self-consistent bands, spin-polarised): 4.3 min on 4 vCPUs (Intel Xeon).", "Together these used 19 vCPU-minutes."]}}